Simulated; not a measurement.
{"formula": "La2Ir3CuAs4", "space_group": "P-4m2", "property": "optical response and colour of a metal", "method": {"name": "r²SCAN", "program": "dft", "known_error": "In our tests on 21 metals, its reflectance near 633 nm missed the measured one by 4 percentage points in the median, but by 19 to 28 in copper, TiN and AuAl₂, and in an earlier test by 38 in VN."}, "notes": ["The spectrum is that of independent particles, without local fields or spin–orbit coupling. The free electrons' damping isn't calculated, but taken as 0.1 eV. The transitions between bands are smeared by 0.1 eV, and their lifetimes, which would smooth peaks and dips, are left out.", "A reflectance is a flat surface's at normal incidence, and the colour is that of its mirror reflection in daylight. They and ε are means over polarisations. The film is free-standing and has that mean ε, and the sunlight is AM1.5G. The sphere is far smaller than the wavelength, and a value for a range is a mean over photon energy. The dip is the lowest clear local minimum from 390 to 750 nm, and its place is only rough.", "r²SCAN misplaces the f levels of La, so the transitions from or to them are unreliable.", "The lowest plasmon is taken as the first energy at which ε₁ rises through zero with an ε₂ under 2, or under 5 if that zero is sharp. The strongest peak of energy loss can lie far higher. Over 8 eV ε₁ often grazes zero, so the plasmon can be many eV wide, and another zero could have counted. Its energy hasn't been tested against measurement."], "values": {"unscreened_plasma_energy_of_free_electrons_eV": 3.77, "least_unscreened_plasma_energy_over_polarisations_eV": 2.61, "polarisation_of_plasmon_and_onset": "across c", "lowest_plasmon_eV": 16.64, "interband_onset_eV": null, "reflectance_percent": {"450 nm": 40, "550 nm": 36, "633 nm": 40, "650 nm": 41}, "permittivity_at_633_nm": {"ε1": 1.6, "ε2": 10}, "dip_in_reflectance": {"wavelength_nm": 510, "reflectance_percent": 35}, "interband_ε2": {"0.5 eV": 64, "0.75 eV": 36, "1 eV": 26, "1.25 eV": 22, "1.5 eV": 16, "2 eV": 10, "3 eV": 12, "5 eV": 9.2}, "colour_CIELAB": {"L*": 67, "a*": 5, "b*": -3, "C*": 6}, "sunlight_absorbed_by_an_opaque_piece_percent": 48, "daylight_through_a_10_nm_film_percent": 41, "width_of_hyperbolic_range_eV": 0.0, "absorption_of_a_small_sphere_in_water_um2_per_um3": {"400 to 700 nm": 16, "700 to 1350 nm": 8.1}, "mean_interband_ε2_from_800_to_2500_nm": 29}, "structure": {"cell": {"a": 4.389, "c": 9.754}, "sites": [["La", "2g", 0, 0.5, 0.2511], ["Ir", "1a", 0, 0, 0], ["Ir", "2g", 0, 0.5, 0.6139], ["Cu", "1b", 0.5, 0.5, 0], ["As", "1c", 0.5, 0.5, 0.5], ["As", "1d", 0, 0, 0.5], ["As", "2g", 0, 0.5, 0.8689]], "relaxed_in": "r²SCAN", "starting_structure": "a calculated one from the Alexandria database"}, "ground_state": {"method": "r²SCAN", "program": "dft", "energy_above_hull_meV_per_atom": 42, "magnetic_order": "none"}, "notes_on_the_results": {"notes": ["The free electrons' plasma energy is 3.77 eV (4.2 across c and 2.6 along c). The plasmon is given for light polarised across c, where the crystal conducts best. That polarisation's ε₁ first rises through zero at 1.84 eV, but with an ε₂ of 9.7 that is too damped to count as a plasmon. The lowest zero that is sharp, or has little loss, is the plasmon at 16.64 eV.", "Up to 8 eV, the mean ε₂ of the transitions between bands has local peaks of 12 at 2.9 eV and 10 at 6.8 eV. For light polarised across c, the ε₂ of the transitions between bands is already over 1 at 0.3 eV, the lowest energy that is looked at, so no onset is given. A clear window, in which it stays under 1 just above the plasmon, is looked for only where the plasmon lies under 5 eV.", "At 633 nm, depending on the polarisation, it reflects 39% across c and 42% along c, a contrast of 3 points.", "Between 0.5 and 5 eV, a small sphere of it in water absorbs with its most prominent peak at 1.80 eV, where its cross-section for each volume is 17 μm² per μm³ and ε is −0.80 + 9.8i for the polarisation that absorbs most. By 5 eV that cross-section has risen further, to 44. The sphere's plasmon needs ε₁ near −3.5 and a small ε₂.", "From 6.80 eV to 6.93 eV, ε₁ is negative for one polarisation and positive for another. But to count as hyperbolic it has to be larger in size than ε₂ in both, and no such range is 0.05 eV wide. Within that stretch it comes nearest at 6.85 eV, where ε is −0.54 + 11i across c and 0.46 + 9.4i along c."]}, "run_times": {"this_property": ["r²SCAN single point with independent-particle optics (10 atoms, 294 k-points, 147-point k-mesh for the optics, 172 bands, k·p interpolation between the k-points): 1.9 min on 4 vCPUs (AMD EPYC)."]}}